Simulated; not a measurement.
{"formula": "Ba3GeI2", "space_group": "Fddd", "property": "refractive index and optical absorption", "method": {"name": "r²SCAN+rVV10 by independent particles, moved to HSE06's gap, without excitons, local fields, phonons or spin–orbit coupling", "program": "dft", "known_error": "In our tests on 54 crystals with direct gaps over 1.2 eV, it missed the refractive index measured below the gap by 3% on average, while Abbe numbers were about a quarter too high, and absorption near the edge was often only half the measured."}, "notes": ["If p, d or f levels of I form a band edge, spin–orbit coupling mixes them, which can brighten a weak or forbidden transition, though not one that parity forbids."], "caution": "Some of these results are doubtful; see the notes after them.", "structure": {"origin_choice": 2, "cell": {"a": 10.041, "b": 14.045, "c": 29.536}, "sites": [["Ba", "16e", 0.3351, 0.125, 0.125], ["Ba", "32h", 0.1101, 0.3572, 0.2157], ["Ge", "16g", 0.125, 0.125, 0.0408], ["I", "16g", 0.125, 0.125, 0.3789], ["I", "16g", 0.125, 0.125, 0.5479]], "relaxed_in": "r²SCAN+rVV10", "starting_structure": "a measured one from the Crystallography Open Database"}, "values": {"refractive_index_at_long_wavelengths": 2.97, "electronic_permittivity": 8.84, "refractive_index_at_589_nm": 2.49, "refractive_index_at_589_nm_by_polarisation": {"along a": 2.71, "along b": 2.37, "along c": 2.4}, "birefringence_at_long_wavelengths": 0.078, "birefringence_at_589_nm": 0.347, "abbe_number": null, "onset_of_direct_absorption_at_1_per_μm_eV": 0.71, "onset_above_band_gap_eV": 0.13, "onset_of_direct_absorption_at_10_per_μm_eV": 1.23, "direct_absorption_at_589_nm_per_μm": 19, "efficiency_of_an_ideal_solar_cell_0.5_μm_thick_by_direct_absorption_percent": 16.8}, "ground_state": {"method": "r²SCAN+rVV10", "program": "dft", "energy_above_hull_meV_per_atom": 0, "magnetic_order": "none"}, "notes_on_the_results": {"notes": ["Every transition is moved up by 0.28 eV, which makes the least direct gap 0.58 eV, as in HSE06. That is also its band gap, to within 0.02 eV.", "The transition across r²SCAN+rVV10's least direct gap, at Γ, is forbidden or nearly so: its Kane energy 2|p|²/m is under 0.01 eV. The first transition at that point whose mean Kane energy is 1 eV or more lies 1.88 eV higher.", "The polarisations' onsets lie close together: their spread, from where one reaches 1 per μm to where all do, is 0.03 eV.", "Up to 8 eV, the mean ε₂, smoothed by 0.1 eV, has peaks of 5.6 at 1.6 eV, 5.3 at 3.0 eV, 4.5 at 4.7 eV and 4.8 at 7.5 eV.", "Light of 589 nm lies above the direct gap, so the index there is the real part of a complex one, which we haven't tested and which can change fast with the wavelength. The mean index rises by 0.0232 from 656 to 486 nm, for an Abbe number of 64.2, which doesn't count, since the crystal absorbs at or near those wavelengths.", "Sunlight (AM1.5G) offers 63.7 mA/cm² above the band gap of 0.57 eV, of which a film 500 nm thick on a mirror, with no reflection at its front, absorbs 60.0. With only the radiative loss of a perfect absorber with that gap, a film's efficiency would be 16.8%.", "Where absorption is strong near so narrow a direct gap, a small error in that gap changes the index greatly, even at long wavelengths. So the index, the permittivity and any birefringence may be far off.", "The onsets share the error of HSE06's gap. In our tests on 27 semiconductors to which it gave under 1 eV, HSE06 missed the measured gap by 0.2 eV on average.", "The remaining notes are on the crystal's structure and ground state.", "The ground state's band edges weren't searched for again with spin–orbit coupling, so its gap with that may be too wide.", "In r²SCAN+rVV10, a gap as narrow as this crystal's is often half the real one, or less."]}, "run_times": {"this_property": ["HSE06 single point with band energies, 2 runs (24 atoms, 9 k-points): 44 s (bands at 6 k-points) and 47 s (bands at 4 k-points) on 32 vCPUs (AMD EPYC).", "r²SCAN+rVV10 single point with independent-particle optics (24 atoms, 32 k-points, 387 bands, k·p interpolation between the k-points): 93 s on 16 vCPUs (AMD EPYC).", "r²SCAN+rVV10 single point with independent-particle optics (24 atoms, 32 k-points, 1 k-point for the optics, 94 empty bands): 51 s on 16 vCPUs (AMD EPYC).", "Together these used 87 vCPU-minutes."]}}